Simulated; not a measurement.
{"formula": "La4ZnIn3", "space_group": "P4/mmm", "property": "phonon-limited electrical resistivity", "method": {"name": "An attempt at harmonic phonons and their coupling to the electrons by linear response in r²SCAN, without spin–orbit coupling, and then at the Boltzmann equation, whose result our own script scales to the converged plasma energy", "program": "dft", "known_error": "In our tests, several metals that have been made had an imaginary phonon in PBEsol, and of the 48 that didn't, three had one in r²SCAN."}, "notes": ["The DFT code relaxed the crystal again in r²SCAN, where its volume is the same. Linear response gave its harmonic phonons and their coupling to the electrons, on a mesh that stands for a supercell 12 Å wide. The electrons' smearing of 0.4 eV, with which the phonons were calculated, can hide a weak charge-density wave. For the sums over the Fermi surface, the phonons and their coupling were interpolated onto a much denser mesh."], "caution": "Some of these results are doubtful; see the notes after them.", "structure": {"cell": {"a": 3.839, "c": 16.189}, "sites": [["La", "2g", 0, 0, 0.1095], ["La", "2g", 0, 0, 0.3698], ["Zn", "1c", 0.5, 0.5, 0], ["In", "1d", 0.5, 0.5, 0.5], ["In", "2h", 0.5, 0.5, 0.2378]], "relaxed_in": "r²SCAN", "starting_structure": "a calculated one from the Alexandria database"}, "values": {"resistivity_300K_microohm_cm": null}, "ground_state": {"method": "r²SCAN", "program": "dft", "energy_above_hull_meV_per_atom": 18, "magnetic_order": "none"}, "notes_on_the_results": {"notes": ["No value is given. In r²SCAN it has an imaginary harmonic phonon, of 3.3i meV at q = (0.5, 0, 0) in the reciprocal axes of the cell that is given. The crystal may distort, or be held by its atoms' own motion, or the functional may be wrong. A mode this small can also come from too few k-points. In that phonon, In has 56% of the atoms' mean square displacement, La 34% and Zn 11%. That displacement is 66% in the plane of a and b and 34% along c. Of the mean square motion between In and its nearest neighbours (La), 1% is along the bonds and the rest across them. There were 2 runs, in which the phonons' mesh, the k-points and the Fermi surface's mesh stood for supercells of the following widths. At 12, 35 and 92 Å, some phonons came out imaginary between the calculated wavevectors, and λ was 0.47. At 15, 31 and 92 Å, a calculated phonon was imaginary, at 3.3i meV. The last run that gave numbers is the one at 12, 35 and 92 Å.", "The run's numbers follow all the same. They may be far off.", "By the Boltzmann equation, phonons give a perfect crystal 64.0 μΩ cm at 300 K, as the inverse of its mean conductivity. It is 66.5 in the plane of a and b, and 59.6 along c.", "Carriers, in r²SCAN: a plasma energy of 3.14 eV, 0.67 states per eV per atom at the Fermi level, and a root mean square speed of 0.41 × 10⁶ m/s. The plasma energy is a root mean square over directions. It is 3.17 in the plane of a and b, and 3.07 along c.", "Scattering: λ = 0.47, and λ_tr = 0.55 with each collision counted by how much it turns the current. Half of λ_tr comes from phonons under 6.4 meV. The lifetime, by Drude's formula, is 7.76 fs.", "In μΩ cm, the resistivity is 1207 λ_tr over the square of the plasma energy in eV, times 0.99 for how fully 300 K excites the phonons, and times 0.95 for the rest: the current favours the states that scatter least, and the bands change within kT of the Fermi level. With only the temperature and the phonons' excitation changed, as in Ziman's formula, it rises by 0.341% per K at 300 K, and falls to 14.3 μΩ cm at 77 K, where that formula errs high. Half of the resistivity at 77 K comes from phonons under 5.6 meV.", "The mean free path, weighted by the current, is 6.38 nm. A square wire 8 nm wide along a, the best of three directions at right angles, would have 101 μΩ cm, if its walls scatter every electron diffusely. Wires in other directions may differ: in our two tests on cubic metals, they gave up to 7% more in NiAl, and about twice as much in ReO₃.", "By Drude's formula, the resistivity is scaled from the plasma energy on the Fermi surface's mesh to the converged one. The mean free path isn't scaled, and its change with the mesh isn't given. With an eighth of the points on the mesh for the Fermi surface, the resistivity comes out within 1%, and the wire's differs by under 1%. The full mesh's density of states is within 3% of the converged one. These numbers are from the run at 12, 35 and 92 Å. The phonons were calculated directly at none of the wavevectors that would double the primitive cell, so an instability there could be missed. The usual correction of the interpolated phonons, from a finer mesh of k-points, couldn't be had, so they are interpolated plainly, which can put λ a fifth or more off."]}, "run_times": {"this_property": ["r²SCAN single point, 2 runs (8 atoms): 7 s (36 k-points) and 23 s (507 k-points) on 4 vCPUs (Intel Xeon).", "r²SCAN relaxation (8 atoms, 196 k-points, 2 steps): 16 s on 4 vCPUs (Intel Xeon).", "r²SCAN DFPT electron–phonon coupling with its ground state, Boltzmann resistivity and Eliashberg equations (8 atoms, 243 k-points, 9-point q-mesh, 4,608-point fine k- and q-mesh): 36 min on 60 vCPUs (Intel Xeon).", "r²SCAN DFPT electron–phonon coupling with its ground state, Boltzmann resistivity and Eliashberg equations, stopped early after an imaginary phonon (8 atoms, 128 k-points, 16-point q-mesh): 3.0 min on 60 vCPUs (Intel Xeon).", "Together these used 39 vCPU-hours."]}}